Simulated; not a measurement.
{"formula": "Rb3La2PuSe6", "space_group": "C2/m", "property": "refractive index and optical absorption", "method": {"name": "r²SCAN+rVV10 by independent particles, moved to HSE06's gap, without excitons, local fields, phonons or spin–orbit coupling", "program": "dft", "known_error": "We have no test on magnets, and in our tests on 54 other crystals with direct gaps over 1.2 eV, it missed the refractive index measured below the gap by 3% on average."}, "notes": ["Spin–orbit coupling, which is left out, splits a partly filled f shell, and may change the gap and this spectrum markedly.", "The onsets share the error of HSE06's gap. We have no test on such magnets, and in our tests on four magnetic dioxides of actinides HSE06 missed the measured gap by 0.3 eV on average.", "Coordinates of k are in the reciprocal axes of the conventional cell.", "The remaining notes are on the crystal's structure and ground state.", "A partly filled 5f shell has several states in r²SCAN, and a calculation can end in one that is up to 0.1 eV per atom above the lowest, with another gap and another ranking of the magnetic orders.", "r²SCAN puts the filled 5f levels of plutonium too high and the empty ones too low, so the real gap may be much wider than r²SCAN's.", "With spin–orbit coupling a gap in r²SCAN+rVV10 is usually too narrow, so it needn't be nearer the real one than the gap without.", "r²SCAN+rVV10 can choose the wrong magnetic order, or give one to a crystal that really has none."], "caution": "Some of these results are doubtful; see the notes after them.", "structure": {"cell": {"a": 7.636, "b": 13.184, "c": 8.271, "beta": 107.92}, "sites": [["Rb", "2a", 0, 0, 0], ["Rb", "4g", 0, 0.3319, 0], ["La", "4h", 0, 0.1665, 0.5], ["Pu", "2d", 0, 0.5, 0.5], ["Se", "4i", 0.2407, 0, 0.7035], ["Se", "8j", 0.2312, 0.3367, 0.7028]], "relaxed_in": "r²SCAN+rVV10", "starting_structure": "a calculated one from the Alexandria database"}, "values": {"refractive_index_at_long_wavelengths": 2.11, "electronic_permittivity": 4.43, "refractive_index_at_589_nm": 2.18, "refractive_index_at_589_nm_by_polarisation": {"nearly perpendicular to the ab plane": 2.09, "along b": 2.23, "at 3° from a": 2.23}, "birefringence_at_long_wavelengths": 0.121, "birefringence_at_589_nm": 0.148, "abbe_number": null, "onset_of_direct_absorption_at_1_per_μm_eV": 3.07, "onset_above_band_gap_eV": 0.6, "onset_of_direct_absorption_at_10_per_μm_eV": 4.13, "direct_absorption_at_589_nm_per_μm": 0, "efficiency_of_an_ideal_solar_cell_0.5_μm_thick_by_direct_absorption_percent": 2.3}, "ground_state": {"method": "r²SCAN+rVV10", "program": "dft", "energy_above_hull_meV_per_atom": 1, "magnetic_order": "ferromagnetic", "kind_of_order_is_decided_in_this_method": false}, "notes_on_the_results": {"notes": ["Every transition is moved up by 1.82 eV, which makes the least direct gap 2.81 eV, as in HSE06. The band gap in HSE06 is 2.47 eV, and without phonons nothing is absorbed between the two.", "The transition across r²SCAN+rVV10's least direct gap, at a point near k = (0, 0.72, 0), is forbidden or nearly so: its Kane energy 2|p|²/m is under 0.01 eV. The first transition at that point whose mean Kane energy is 1 eV or more lies 2.28 eV higher.", "Some polarisation reaches 1 per μm at 2.97 eV, but from 3.16 to 3.40 eV none does, and only at 3.61 eV do they all. The first polarisation lies at 5° from a and the last at 10° from c, 66° apart. In between, the strongest absorption falls back to 0.01 per μm, at 3.28 eV.", "Up to 10 eV, the mean ε₂, smoothed by 0.1 eV, has peaks of 6.0 at 6.1 eV and 7.3 at 8.2 eV.", "The mean index rises by 0.0641 from 656 to 486 nm, for an Abbe number of 18.5, which doesn't count, since with phonons the crystal would absorb some of that light across its indirect gap.", "Sunlight (AM1.5G) offers 6.6 mA/cm² above the band gap of 2.47 eV, of which a film 500 nm thick on a mirror, with no reflection at its front, absorbs 1.2 by direct transitions. With only the radiative loss of a perfect absorber with that gap, a film's efficiency would be 2.3%. With so indirect a gap a real film also absorbs with a phonon's help, as silicon does, and could be far more efficient. That is as uncertain as the absorption near the edge.", "The shift exceeds the gap that it corrects, so the strength of the absorption near the edge is uncertain. Where that absorption is strong, the index is uncertain too, even at long wavelengths. In a magnet one shift for all transitions is crude, and those within an ion's own shell, which colour many such crystals, are missing. With Pu, spin–orbit coupling could lower the edge by anything from almost nothing to about 1.2 eV, and no value from this spectrum is corrected for that. If p, d or f levels of Pu form a band edge, spin–orbit coupling mixes them, which can brighten a weak or forbidden transition, though not one that parity forbids, and can shrink the spread between polarisations. r²SCAN+rVV10 misplaces the f levels of La and Pu, so the transitions from or to them are unreliable.", "A weaker band lies below the main absorption, and the onset at 1 per μm may be either's.", "The remaining notes are on the crystal's structure and ground state.", "The ground state's moments on plutonium are the spins alone, without the orbital moments that spin–orbit coupling brings. The real moments on plutonium, and their order, may be quite different, or they may vanish.", "The magnetic order is undecided, since the lowest states are too close to rank with confidence."]}, "run_times": {"this_property": ["HSE06 single point with band energies, 2 runs (12 atoms, 3×3×3 k-mesh, bands at 8 k-points, spin-polarised): 21 to 25 min each on 16 vCPUs (Intel Xeon).", "PBEsol+U single point, 2 runs (12 atoms, 8 k-points, spin-polarised): 19 to 45 s each on 4 vCPUs (Intel Xeon).", "PBEsol+U search for the lowest filling of the orbitals (12 atoms, 8 k-points, spin-polarised, light settings): 76 s on 4 vCPUs (Intel Xeon).", "r²SCAN+rVV10 single point with independent-particle optics, 2 runs (12 atoms, 128 k-points, spin-polarised): 2.8 min (1 k-point for the optics, 56 empty bands) and 28 min (105 empty bands, k·p interpolation between the k-points) on 16 vCPUs (Intel Xeon).", "Together these used 21 vCPU-hours."]}}